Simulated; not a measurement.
{"material": "amorphous SiO₂/largely crystalline HfO₂ with an oxide layer of 75% Sr and 25% Sn", "family": "dipole layers between amorphous silica and largely crystalline hafnia", "design": {"dopant": "Sr", "codopant": "Sn", "share": 25}, "added_cations_1e14_per_cm2": {"Sn": 1.81, "Sr": 5.44}, "method": "Learned potentials made this structure. NEP89 quenched the two films, and PET-MAD relaxed them, and then, with every mass set to 25 u, melted the middle of the stack at 5000 K, held it at 3200 K for 4.5 ps, cooled it to 1400 K in 9 ps and then to 100 K, and relaxed it. r²SCAN at 500 eV (PAW, Γ point, dipole correction) then relaxed it for up to 12 steps, towards 0.12 eV/Å. Atoms tagged 0 stayed where the potentials put them, and those tagged 2 moved as one body. The undoped stacks' and crystalline oxides' values were calculated beforehand in the DFT code, with the same PAW files. A threshold shift is the vacuum step of a blank, which is the same stack with a layer of HfO₂, less this stack's.", "check_against_measurements": "This method missed its check: for six elements, differences between mean shifts were 0.32 V off, where 0.25 was allowed and predicting no change gives 0.44. That supports a large change's direction, and not its size. The other quantities are unchecked. No measured shift was compared for Sn. Measured with Sr alone, in other stacks: the most negative of five caps of unknown dose (Kirsch et al., Applied Physics Letters, 2008), whose shifts were 0.25 to 0.6 V in size (Sivasubramani et al., VLSI Symposium 2007).", "limits": "There is no silicon channel, gate metal or fixed charge, and the layer was put at the interface by hand. The potentials have no explicit long-range electrostatics. PET-MAD's energies favour large dipoles more than r²SCAN's do, so it probably exaggerates differences between layers. The slab's free faces can set its gap. The melt's height is fixed by an assumed volume for each oxide, which the added thickness mostly repeats.", "note": "This is one small glass. Its step scatters from glass to glass by 0.6 to 1.2 V, depending on the layer, so only the mean of many is a prediction. A state's shares are as the DFT code divides it among the atoms, and another division would give other shares.", "zero_of_the_shifts": "The blank only adds HfO₂ to HfO₂, which should shift nothing, yet its vacuum step lies 0.26 ± 0.05 V from that of the stack with no layer, for an unknown cause. So the zero of these shifts is unsure by about that much, and those from the blank were mostly more negative than the measured ones.", "threshold_shift_of_all_cells_V": {"mean": -0.89, "standard_error": 0.088, "cells": 121, "mean_from_the_stack_with_no_layer": -0.623}, "r2SCAN": {"vacuum_step_hafnia_less_silica_eV": -1.692, "slab_gap_eV": 3.461, "highest_filled_state_shares": {"O": 0.95, "Si": 0.04, "Hf": 0.0, "Sn": 0.0, "Sr": 0.01}, "lowest_empty_state_shares": {"O": 0.57, "Si": 0.03, "Hf": 0.12, "Sn": 0.24, "Sr": 0.04}, "threshold_shift_V": 0.665, "largest_force_left_eV_per_angstrom": 0.102, "dopants": {"Sn": {"effective_coordination_number": 5.15, "oxygen_bond_angstrom": 2.041, "share_of_its_oxygens_on_Si": 0.64, "share_of_its_oxygens_on_Hf": 0.36}, "Sr": {"effective_coordination_number": 5.74, "oxygen_bond_angstrom": 2.575, "share_of_its_oxygens_on_Si": 0.31, "share_of_its_oxygens_on_Hf": 0.83}}, "Si_O_Si_bridges": 41, "oxygens_on_one_Si": 14, "O_O_bonds": 0}, "structure_from_the_learned_potentials": {"cell_angstrom": [10.5, 10.5, 29.0], "elements": "O Si O Si O O O O O O Si O Si O O O O Si O Si O O O Si O O Si O O O O Si Si Si O O Si O Si O O O O O O O Si Si Si O Si O Si Si O Si O O O O Si O Si Si O O O O O O Si O O Hf O O O O O O O Hf O O Hf O O Hf Hf Hf Hf O O O O O Hf O O O O O Hf O Hf Hf Hf O Hf O Hf Hf O O O Hf O Hf Hf O O O O Hf O O O O O O Hf O O Hf O O Hf O O Hf Hf O O O O Sn Sr O O O Sr Sr Sr O O Sn O Sr O Sr O O", "tags": "100011000101101101011011100110011111000111001110001001111000010000000100112112122211122211122211212112212121122112112112212212222112221121122211111111111111111111", "positions_angstrom": [[1.04, 3.363, 9.998], [8.499, 0.38, 6.362], [6.005, 5.307, 7.955], [9.253, 5.872, 6.897], [5.27, 1.926, 11.789], [6.856, 3.989, 10.008], [2.183, 1.842, 8.143], [8.112, 10.235, 7.806], [0.698, 2.908, 6.223], [6.403, 8.959, 9.316], [9.8, 2.844, 7.07], [2.908, 1.302, 14.339], [1.0, 1.855, 9.301], [5.594, 0.103, 7.336], [0.76, 3.554, 12.685], [7.533, 0.334, 11.711], [1.512, 9.627, 7.812], [5.847, 8.452, 10.76], [10.091, 1.973, 8.406], [9.296, 7.26, 9.778], [4.379, 3.674, 9.746], [7.318, 10.379, 5.35], [6.352, 1.042, 9.587], [6.535, 5.868, 14.306], [7.034, 8.336, 11.899], [7.854, 5.862, 6.065], [1.434, 7.113, 6.048], [2.234, 7.694, 12.222], [2.714, 8.041, 9.78], [1.994, 0.681, 5.783], [9.397, 4.352, 7.436], [9.653, 9.387, 14.576], [8.289, 9.35, 11.71], [1.63, 3.93, 11.355], [5.303, 6.95, 10.714], [5.048, 9.846, 11.287], [5.011, 2.874, 6.148], [5.503, 6.865, 5.847], [4.252, 7.87, 5.855], [7.533, 7.006, 14.981], [8.539, 9.777, 15.721], [1.196, 0.772, 10.441], [9.069, 6.907, 8.161], [4.816, 9.271, 5.139], [9.025, 8.822, 10.352], [2.164, 5.442, 11.049], [4.534, 3.338, 11.326], [2.5, 8.381, 8.204], [2.096, 2.129, 6.539], [8.59, 2.023, 6.34], [1.849, 7.029, 10.79], [5.71, 4.23, 5.566], [5.738, 3.947, 8.831], [9.093, 6.709, 15.403], [10.09, 7.812, 14.747], [6.046, 0.686, 11.126], [0.345, 7.066, 10.225], [1.685, 7.072, 7.668], [0.053, 6.23, 5.93], [9.991, 10.393, 6.056], [1.025, 9.971, 6.282], [3.004, 3.097, 11.909], [6.66, 10.376, 8.518], [6.28, 5.552, 6.354], [3.852, 8.416, 7.322], [5.303, 1.534, 5.266], [3.381, 3.003, 6.113], [5.571, 2.79, 7.692], [1.128, 8.597, 5.453], [5.119, 4.558, 12.148], [5.718, 0.02, 5.713], [2.946, 6.941, 5.362], [6.176, 8.463, 19.28], [6.501, 6.467, 19.791], [6.401, 9.298, 22.041], [7.979, 2.213, 15.892], [3.437, 8.218, 18.653], [6.399, 4.051, 22.042], [9.029, 7.005, 16.995], [8.152, 3.725, 23.853], [8.151, 8.976, 23.854], [4.649, 5.165, 22.336], [0.426, 10.399, 14.603], [0.979, 10.461, 20.079], [0.38, 9.4, 18.592], [9.9, 9.299, 22.038], [1.158, 1.283, 23.801], [8.15, 10.414, 22.328], [7.48, 8.216, 17.568], [4.823, 9.746, 18.586], [8.564, 0.891, 17.215], [9.903, 1.324, 21.846], [4.652, 1.283, 23.8], [2.898, 4.052, 22.043], [5.588, 3.301, 18.145], [8.237, 2.063, 18.962], [4.652, 10.413, 22.328], [8.842, 9.603, 18.31], [1.148, 3.723, 23.861], [8.312, 7.35, 19.292], [3.112, 8.724, 14.511], [6.4, 6.575, 21.851], [2.9, 7.829, 23.432], [8.014, 5.089, 20.23], [2.9, 2.576, 23.428], [4.625, 4.938, 16.979], [9.901, 2.578, 23.429], [5.294, 6.685, 13.68], [1.628, 0.717, 15.984], [1.146, 8.976, 23.855], [1.15, 5.163, 22.335], [9.87, 6.057, 19.622], [3.549, 0.174, 16.969], [2.903, 1.329, 21.84], [5.489, 8.804, 16.791], [2.767, 6.489, 19.671], [4.646, 3.723, 23.856], [3.424, 8.513, 16.435], [3.345, 6.849, 13.79], [9.904, 4.048, 22.042], [8.143, 1.286, 23.798], [1.213, 5.239, 20.299], [1.156, 6.535, 23.804], [1.149, 10.415, 22.327], [1.473, 9.22, 16.878], [2.905, 6.579, 21.848], [2.899, 9.303, 22.046], [9.9, 6.575, 21.851], [8.152, 6.535, 23.806], [6.408, 0.594, 17.91], [6.274, 1.95, 19.421], [6.399, 1.325, 21.842], [4.652, 8.972, 23.854], [6.401, 7.827, 23.433], [3.007, 5.266, 18.154], [0.804, 7.487, 19.136], [9.901, 7.831, 23.43], [4.632, 5.696, 20.216], [6.248, 6.145, 17.807], [6.398, 2.578, 23.426], [8.152, 5.165, 22.333], [4.651, 6.532, 23.81], [9.54, 5.187, 15.244], [4.859, 0.562, 20.056], [7.462, 5.17, 13.13], [2.362, 3.237, 14.174], [7.957, 4.313, 17.278], [8.398, 6.258, 10.639], [9.223, 9.457, 13.004], [0.111, 0.941, 17.479], [0.146, 2.45, 19.743], [9.132, 3.303, 13.876], [5.237, 1.674, 15.856], [3.647, 6.563, 15.959], [0.967, 2.689, 15.556], [6.682, 5.545, 11.282], [10.08, 4.584, 18.354], [2.257, 10.257, 12.305], [3.656, 3.57, 15.86], [1.18, 4.998, 16.541], [6.124, 4.793, 15.448], [2.286, 5.222, 14.108]]}, "structure_after_r2SCAN": {"cell_angstrom": [10.5, 10.5, 29.0], "elements": "O Si O Si O O O O O O Si O Si O O O O Si O Si O O O Si O O Si O O O O Si Si Si O O Si O Si O O O O O O O Si Si Si O Si O Si Si O Si O O O O Si O Si Si O O O O O O Si O O Hf O O O O O O O Hf O O Hf O O Hf Hf Hf Hf O O O O O Hf O O O O O Hf O Hf Hf Hf O Hf O Hf Hf O O O Hf O Hf Hf O O O O Hf O O O O O O Hf O O Hf O O Hf O O Hf Hf O O O O Sn Sr O O O Sr Sr Sr O O Sn O Sr O Sr O O", "tags": "100011000101101101011011100110011111000111001110001001111000010000000100112112122211122211122211212112212121122112112112212212222112221121122211111111111111111111", "positions_angstrom": [[1.099, 3.485, 9.902], [8.499, 0.38, 6.362], [6.005, 5.307, 7.955], [9.253, 5.872, 6.897], [5.244, 1.963, 11.757], [6.863, 4.007, 10.004], [2.183, 1.842, 8.143], [8.112, 10.235, 7.806], [0.698, 2.908, 6.223], [6.411, 8.974, 9.318], [9.8, 2.844, 7.07], [3.011, 1.716, 14.271], [1.001, 1.937, 9.29], [5.594, 0.103, 7.336], [0.82, 3.858, 12.593], [7.542, 0.438, 11.663], [1.512, 9.627, 7.812], [5.904, 8.505, 10.789], [10.091, 1.973, 8.406], [9.31, 7.334, 9.748], [4.384, 3.745, 9.744], [7.318, 10.379, 5.35], [6.331, 1.067, 9.555], [6.636, 6.214, 14.218], [7.13, 8.446, 11.886], [7.854, 5.862, 6.065], [1.434, 7.113, 6.048], [2.215, 7.886, 12.19], [2.75, 8.12, 9.767], [1.994, 0.681, 5.783], [9.397, 4.352, 7.436], [9.769, 9.769, 14.43], [8.355, 9.489, 11.631], [1.68, 4.103, 11.242], [5.342, 7.012, 10.739], [5.084, 9.882, 11.299], [5.011, 2.874, 6.148], [5.503, 6.865, 5.847], [4.252, 7.87, 5.855], [7.634, 7.384, 14.851], [8.641, 10.211, 15.535], [1.163, 0.913, 10.475], [9.069, 6.907, 8.161], [4.816, 9.271, 5.139], [9.037, 8.911, 10.266], [2.246, 5.598, 10.948], [4.569, 3.406, 11.318], [2.5, 8.381, 8.204], [2.096, 2.129, 6.539], [8.59, 2.023, 6.34], [1.857, 7.17, 10.784], [5.71, 4.23, 5.566], [5.738, 3.947, 8.831], [9.2, 7.107, 15.285], [10.223, 8.202, 14.663], [6.044, 0.735, 11.099], [0.351, 7.164, 10.228], [1.685, 7.072, 7.668], [0.053, 6.23, 5.93], [9.991, 10.393, 6.056], [1.025, 9.971, 6.282], [3.023, 3.262, 11.861], [6.66, 10.376, 8.518], [6.28, 5.552, 6.354], [3.852, 8.416, 7.322], [5.303, 1.534, 5.266], [3.381, 3.003, 6.113], [5.571, 2.79, 7.692], [1.128, 8.597, 5.453], [5.225, 4.563, 12.182], [5.718, 0.02, 5.713], [2.946, 6.941, 5.362], [6.27, 9.011, 19.061], [6.581, 7.043, 19.612], [6.48, 9.955, 21.85], [8.004, 2.658, 15.732], [3.546, 8.741, 18.47], [6.478, 4.709, 21.852], [9.128, 7.436, 16.869], [8.23, 4.382, 23.663], [8.23, 9.634, 23.663], [4.728, 5.823, 22.145], [0.528, 10.803, 14.427], [1.037, 11.039, 19.886], [0.436, 9.955, 18.414], [9.979, 9.957, 21.847], [1.236, 1.94, 23.61], [8.228, 11.072, 22.137], [7.552, 8.67, 17.346], [4.916, 10.298, 18.398], [8.608, 1.368, 17.068], [9.982, 1.982, 21.656], [4.73, 1.94, 23.61], [2.976, 4.71, 21.852], [5.681, 3.867, 18.085], [8.327, 2.574, 18.793], [4.73, 11.07, 22.138], [8.899, 10.097, 18.107], [1.227, 4.38, 23.67], [8.389, 7.912, 19.12], [3.227, 9.131, 14.336], [6.479, 7.233, 21.66], [2.978, 8.486, 23.242], [8.1, 5.672, 20.044], [2.978, 3.234, 23.237], [4.705, 5.39, 16.9], [9.979, 3.236, 23.238], [5.371, 6.953, 13.546], [1.707, 1.153, 15.843], [1.225, 9.634, 23.664], [1.229, 5.821, 22.145], [9.951, 6.619, 19.41], [3.645, 0.668, 16.818], [2.982, 1.987, 21.65], [5.588, 9.327, 16.583], [2.842, 7.062, 19.49], [4.725, 4.38, 23.666], [3.544, 8.998, 16.269], [3.435, 7.201, 13.726], [9.982, 4.706, 21.851], [8.222, 1.944, 23.607], [1.285, 5.843, 20.118], [1.235, 7.193, 23.614], [1.228, 11.073, 22.137], [1.577, 9.716, 16.724], [2.984, 7.236, 21.658], [2.978, 9.961, 21.855], [9.979, 7.232, 21.66], [8.231, 7.192, 23.616], [6.471, 1.152, 17.74], [6.369, 2.472, 19.29], [6.477, 1.983, 21.651], [4.73, 9.63, 23.663], [6.48, 8.484, 23.242], [3.067, 5.78, 18.022], [0.882, 8.057, 18.945], [9.979, 8.489, 23.239], [4.709, 6.286, 20.04], [6.343, 6.685, 17.625], [6.477, 3.235, 23.235], [8.231, 5.822, 22.143], [4.729, 7.19, 23.62], [9.628, 5.582, 15.139], [4.94, 1.089, 19.895], [7.535, 5.436, 13.086], [2.438, 3.63, 14.063], [8.039, 4.782, 17.174], [8.408, 6.331, 10.6], [9.365, 9.699, 12.849], [0.166, 1.42, 17.304], [0.269, 3.01, 19.541], [9.26, 3.645, 13.809], [5.337, 2.16, 15.626], [3.715, 7.026, 15.837], [1.027, 3.118, 15.42], [6.712, 5.602, 11.244], [10.177, 5.09, 18.201], [2.271, 10.488, 12.31], [3.734, 4.034, 15.772], [1.282, 5.435, 16.399], [6.205, 5.193, 15.394], [2.341, 5.596, 14.004]]}, "run_times": ["melt and quench of 2 cells with the learned potential PET-MAD, 64 runs (162 atoms): 2,131 to 4,715 s each on 4 vCPUs (AMD EPYC, Intel Xeon).", "r²SCAN relaxation, 127 runs (162 atoms): 116 to 2,075 s each on 16 vCPUs (AMD EPYC, Intel Xeon).", "HSE06 single point, 3 runs (162 atoms): 518 to 958 s each on 16 vCPUs (AMD EPYC)."]}